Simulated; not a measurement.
{"formula": "PON", "space_group": "I2_12_12_1", "property": "Pockels effect", "method": {"name": "r²SCAN perturbation theory for χ⁽²⁾, the Raman tensors, the Born charges and the vibrations at Γ, in a clamped cell at 0 K and at low optical frequency", "program": "The DFT code, with our own scripts for combining those by Veithen, Gonze and Ghosez's formula", "known_error": "In our tests on ten bulk crystals with gaps over 1.5 eV in r²SCAN, a main entry was typically 16% from the measured one and 0.6 to 1.3 times it, but three or four times off against films of AlN and GaN, and other entries were rougher."}, "notes": ["r is in Voigt's notation, with x, y and z along a, b and c. Symmetry gives the entries that aren't listed, and all change sign in the inverted crystal.", "Each largest value is over all polarisations of the light and directions of the field. The field's sense, which isn't given, is the one that makes r positive, and its parts' signs follow that.", "A field E changes the refractive index n by −n³rE/2.", "The remaining notes are on the crystal's structure and ground state.", "The gap in r²SCAN is typically 20 to 30% too narrow, by our tests."], "structure": {"cell": {"a": 4.449, "b": 4.777, "c": 7.024}, "sites": [["P", "4c", 0, 0.25, 0.1391], ["O", "4b", 0.25, 0.3749, 0], ["N", "4a", 0.144, 0, 0.25]], "relaxed_in": "r²SCAN", "starting_structure": "a calculated one from the Materials Project"}, "values": {"largest_r_pm_per_V": 1.72, "largest_n3r_pm_per_V": 8.91, "largest_n3r_over_the_permittivity_along_the_field_pm_per_V": 1.49, "of_the_largest_r": {"light_polarised": "at θ = 51° from z and φ = 33° from x", "field": "at θ = 63° from z and φ = 65° from x", "electrons_part_pm_per_V": 1.23, "ions_part_pm_per_V": 0.49, "clamped_permittivity_along_the_field": 6.06, "vibrations_that_give_most": [{"frequency_cm-1": 229, "part_pm_per_V": 0.4, "kinetic_energy": "82% on N and 17% on O"}, {"frequency_cm-1": 752, "part_pm_per_V": -0.16, "kinetic_energy": "75% on P and 24% on O"}, {"frequency_cm-1": 485, "part_pm_per_V": 0.14, "kinetic_energy": "41% on N, 32% on P and 27% on O"}]}, "of_the_largest_n3r": {"light_polarised": "at θ = 54° from z and φ = 42° from x", "field": "at θ = 57° from z and φ = 56° from x", "refractive_index": 1.736, "r_pm_per_V": 1.7, "electrons_part_pm_per_V": 1.24, "ions_part_pm_per_V": 0.47, "vibrations_that_give_most": [{"frequency_cm-1": 229, "part_pm_per_V": 0.3, "kinetic_energy": "82% on N and 17% on O"}, {"frequency_cm-1": 485, "part_pm_per_V": 0.2, "kinetic_energy": "41% on N, 32% on P and 27% on O"}]}, "of_the_largest_n3r_over_the_permittivity": {"light_polarised": "at θ = 52° from z and φ = 46° from x", "field": "at θ = 63° from z and φ = 46° from x", "refractive_index": 1.741, "r_pm_per_V": 1.67, "electrons_part_pm_per_V": 1.22, "ions_part_pm_per_V": 0.44, "clamped_permittivity_along_the_field": 5.89, "vibrations_that_give_most": [{"frequency_cm-1": 229, "part_pm_per_V": 0.26, "kinetic_energy": "82% on N and 17% on O"}, {"frequency_cm-1": 485, "part_pm_per_V": 0.16, "kinetic_energy": "41% on N, 32% on P and 27% on O"}]}, "r_pm_per_V": {"r52": 1.68, "r63": 1.44, "r41": 1.23}, "electrons_parts_pm_per_V": {"r52": 1.16, "r63": 1.05, "r41": 0.99}, "ions_parts_pm_per_V": {"r52": 0.53, "r63": 0.39, "r41": 0.24}, "refractive_indices_for_light_polarised": {"along a": 1.678, "along b": 1.816, "along c": 1.733}}, "ground_state": {"method": "r²SCAN", "program": "dft", "energy_above_hull_meV_per_atom": 0, "magnetic_order": "none"}, "notes_on_the_results": {"notes": ["The electrons' response keeps r²SCAN's own gap, which is about 5.8 eV on its k-mesh, though a mesh can miss the band edges. The cell is clamped, as above its acoustic resonances, so the part that a piezoelectric strain adds is left out."]}, "run_times": {"this_property": ["r²SCAN DFPT Raman tensors and χ⁽²⁾ with their ground state (6 atoms, 4×4×4 k-mesh, further k-points of its own for the field's response): 5 s on 16 vCPUs (Intel Xeon 6975P-C).", "r²SCAN DFPT Γ-point phonons, permittivity and Born charges with their ground state (6 atoms, 5×5×5 k-mesh, further k-points of its own for the field's response): 19 s on 4 vCPUs (AMD EPYC).", "Together these used 2.6 vCPU-minutes."]}}